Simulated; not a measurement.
{"formula": "BN", "space_group": "P6_3/mmc", "property": "point defect", "of": {"defect": "K on B's site"}, "method": {"name": "r²SCAN+rVV10 supercell at one k-point, searched from several starting structures in PBEsol, corrected for its size, and set against HSE06's band edges, with the energies of the states that are stable or nearly so from a larger supercell of 200 atoms", "program": "VASP 6.6.1, with our DFT code for the band edges and the permittivity, and pydefect 0.10.1 for the correction", "known_error": "This sort of defect wasn't checked systematically, but donors' levels deeper than 0.1 eV were 0.4 eV from measured ones on average, and anion vacancies' 0.6 eV; formation energies were 0.5 eV off for Schottky and Frenkel pairs, nearly all in halides, and a like calculation of neutral oxygen vacancies was 0.8 eV off; those tests had no larger supercell."}, "notes": ["Charges from +4 to −2 were calculated, in a supercell of 96 atoms whose images lie 9.9 Å apart. There, at one mean-value k-point, away from Γ, VASP relaxed 24 defect structures with PBEsol, and then, with r²SCAN+rVV10, the best at each charge that the defect held. A relaxation stops, often at its first step in the second functional, once it is predicted to gain under 4 meV more in the first or 8 meV in the second, and that gain is counted. One that runs out of steps may have up to 50 meV left. The size correction (after Kumagai and Oba) uses a static permittivity of 3.2 to 6.3 by axis.", "N₂ is taken as no richer than at 1000 K and 1 bar, and all else is at 0 K.", "The remaining notes are on the crystal's structure and ground state.", "The gap in r²SCAN+rVV10 is typically 20 to 30% too narrow, by our tests."], "caution": "Some of these results are doubtful; see the notes after them.", "structure": {"cell": {"a": 2.501, "c": 6.526}, "sites": [["B", "2c", "1/3", "2/3", 0.25], ["N", "2d", "1/3", "2/3", 0.75]], "relaxed_in": "r²SCAN+rVV10", "starting_structure": "a measured one from the Crystallography Open Database"}, "values": {"host_band_gap_eV": 5.52, "stable_charges": [1, 0, -1, -2], "transition_levels": [{"charges": "+1/0", "above_valence_band_eV": 0.51, "below_conduction_band_eV": 5.01}, {"charges": "0/-1", "above_valence_band_eV": 2.38, "below_conduction_band_eV": 3.14}, {"charges": "-1/-2", "above_valence_band_eV": 3.83, "below_conduction_band_eV": 1.69}], "formation_energy_with_fermi_level_at_valence_band_top_eV": {"+1": 6.48, "0": 6.99, "-1": 9.37, "-2": 13.2}, "formation_energy_with_fermi_level_in_mid_gap_eV": 6.61, "growth_for_these_energies": {"favours_the_defect": "most", "chemical_potentials_from_elements_at_0_K_eV": {"K": 0.0, "B": -1.79}, "in_equilibrium_with": ["elemental K", "N₂ gas at 1000 K and 1 bar"]}, "unpaired_electrons": {"+1": 3, "0": 2, "-1": 1, "-2": 0}, "capture_of_a_carrier": {"charge_before": 0, "captures": "electron", "zero_phonon_line_eV": 3.14, "relaxation_energy_eV": 0.89, "mean_phonon_energy_meV": 78, "huang_rhys_factor": null, "classical_barrier_to_nonradiative_capture_eV": 1.43, "emission_peak_if_radiative_eV": 2.25, "emission_width_at_300_K_eV": 0.65}}, "ground_state": {"method": "r²SCAN+rVV10", "program": "our DFT code", "energy_above_hull_meV_per_atom": 0, "magnetic_order": "none"}, "notes_on_the_results": {"notes": ["Aligned by the mean electrostatic potential, HSE06's valence-band top lies 0.54 eV below r²SCAN+rVV10's, and its conduction-band bottom 0.23 eV above r²SCAN+rVV10's, whose gap is 4.76 eV with the supercell's settings. Unless it is said below, a deep level stays put while those edges move, so its depth changes by that edge's shift.", "With r²SCAN+rVV10, VASP also relaxed the states that are stable or nearly so in a larger supercell, of 200 atoms whose images lie 12.5 Å apart, and corrected them likewise. That changed their energies by −0.08 eV at +1, −0.04 eV at 0, +0.01 eV at −1, +0.08 eV at −1 with the hole trapped and +0.08 eV at −2. The results include those changes, while the structures, the relaxation that follows a capture and any other state's energy are the first cell's. Counting from the valence-band top, the first cell alone gave (+1/0) at 0.47 eV; (0/−1) unsettled at 2.27 eV; (−1/−2) at 3.81 eV. A still larger cell might move (0/−1) by up to as much again, either way.", "At a charge of −2, it has 7 N at 2.64 to 3.19 Å and 9 B at 2.90 to 2.97 Å, where B had 6 N at 1.44 to 2.89 Å and 6 B at 2.50 Å, and lies 1.0 Å off the site, and 3 N atoms have moved 1.1 Å off their sites. At a charge of −1, with one unpaired electron and 80% of the atoms' spin on two N, it has 7 B at 2.58 to 3.09 Å and 8 N at 2.59 to 3.10 Å, where B had 5 N at 1.44 to 2.89 Å and 4 B at 2.50 Å, and lies 1.5 Å off the site, and one N atom has moved 1.3 Å off its site. At a charge of 0, with two unpaired electrons and 82% of the atoms' spin on three N, it has 4 N at 2.52 to 2.56 Å and 6 B at 2.68 to 3.03 Å, where B had 3 N at 1.44 Å and 3 B at 2.50 Å, and lies 1.4 Å off the site. At a charge of +1, with three unpaired electrons and 70% of the atoms' spin on three N, it has 4 N at 2.52 to 2.56 Å and 9 B at 2.75 to 3.06 Å, where B had 3 N at 1.44 Å and 6 B at 2.50 Å, and lies 1.3 Å off the site, and 4 N atoms have moved 0.6 to 0.7 Å off their sites.", "At a charge of 0 the defect can capture an electron from the conduction-band bottom, which frees 3.14 eV. The atoms then move, by 6.3 amu^½ Å in mass-weighted distance, and give 0.89 eV to phonons, so the emission peaks at 2.25 eV. Of that relaxation, 0.19 eV is the correction for the cell's size, mostly for the ions' polarisation beyond it. The motion and its forces are only those within the cell. By the forces that set off that motion, the phonons' mean energy is 78 meV, and so the Huang–Rhys factor is 11. That makes the band 0.62 eV wide at half its height in the cold, and 0.65 eV at 300 K. The two states' parabolas cross 1.4 eV up, which is the classical barrier to capture without light. Any error in HSE06's gap passes into these energies. Stiff modes rule the phonons' mean energy, and far softer ones the atoms' motion, so that Huang–Rhys factor can't be trusted. In our tests in GaN, this method's emission peaks were 0.15 to 0.9 eV too low.", "With the Fermi level at the valence-band top, the formation energy is 8.82 eV at a charge of +2. By these runs that charge is never stable, and in a larger cell the defect may not keep it.", "The level (+1/0) lies inside r²SCAN's own valence band, and would leave the gap if it moved with that edge to HSE06's. Each charge's spin was chosen at a k-point that splits degenerate levels, and in PBEsol unless another came close there, so a higher one may be the true one. Only the nearest neighbours are listed, so longer bonds may be left out. HSE06 often makes so wide a gap too narrow, by a few tenths of an eV or, in the widest, by over 2 eV, so levels may lie further from one edge or both than is given, and one just inside the true gap may be missed. The edges' error also passes into the formation energies of charged states, and of those with a shallow or localised carrier.", "The functionals r²SCAN+rVV10, HSE06 and DD-RSH-CAM agree that this defect can turn positive (a donor level) or negative (an acceptor level), and that it is stable at a charge of +1, 0, −1 and −2. A level counts here however deep it is, and needn't dope the crystal. Further charges may be stable in HSE06. Of the levels that can be compared, (+1/0) differs most: r²SCAN+rVV10, HSE06 and DD-RSH-CAM put it 9%, 9% and 23% of the way up their gaps, and differ by 14% of the gap. These results aren't independent: each hybrid starts from r²SCAN+rVV10's structures and spins and tries no other charge, and r²SCAN+rVV10 takes HSE06's band edges.", "Across a series of dopants on B's site in this crystal, r²SCAN+rVV10, HSE06 and DD-RSH-CAM mostly agree on the trend of the levels that all three give as values. Among 12 dopants, 66 pairs of those levels have the same charges and lie at least 5% of the gap apart in some functional, and all three put 54 of these pairs in the same order. That leaves out any level that one of them doesn't settle, on which they may agree less. On whether a dopant can turn positive, negative, both or neither anywhere in the gap, they agree for 9 of the 9 whose stable charges all three give."]}, "run_times": {"this_property": ["Our DFT code, r²SCAN single point, 2 runs (4 atoms): 3 s (324 k-points) and 7 s (1,350 k-points) on 4 vCPUs.", "Our DFT code, r²SCAN single point with band energies, 4 runs (4 atoms): from 2 s (720 k-points, bands at 4 k-points) to 4 s (324 k-points, bands at 140 k-points) on 4 vCPUs, summing to 12 s.", "Our DFT code, HSE06 single point with band energies (4 atoms, 192 k-points, bands at 6 k-points): 12 s on 16 vCPUs (AMD EPYC).", "Our DFT code, r²SCAN DFPT Γ-point phonons, permittivity and Born charges with their ground state (4 atoms, 324 k-points, further k-points of its own for the field's response): 8 s on 4 vCPUs (Intel Xeon 6975P-C).", "pydefect, finite-size charge corrections, 39 runs: 2 to 6 s each on 4 vCPUs, summing to 2.0 min.", "Its runs, timed or not, include those on the perfect crystal, and any on an element, but not those behind its hull of competing phases."]}}